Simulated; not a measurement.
{"film": "amorphous In–Ga–Zn oxide (In:Ga:Zn = 3:1:2)", "defect": "an oxygen vacancy", "method": "Plane-wave PAW DFT in VASP 6.6.1, with the potentials In_d, Ga_d_GW, Zn, O and H, at 450 eV, in a periodic amorphous cell of about 72 metal atoms, made self-consistent at the one k-point (¼, ¼, ¼). Each run begins with a rough one in PBEsol, which in a charged cell gives a BRMIX warning, as it starts from neutral atoms. Every run is a single point at a structure that r²SCAN relaxed in our DFT code, in a cell that a learned potential had quenched. A defect's structure is a minimum from a search about one site. It needn't be the lowest there, nor its charge the stable one. The cell has one defect for about 100 O, and a uniform background cancels any charge. Its O are matched to the perfect film's by the least movement, which also names any vacant site, and a distance from the defect is from the nearest of that site and its H. r²SCAN and LAK are meta-GGAs, and HSE06 is a screened hybrid. A quadrupole coupling, as NMR sees it, is C_Q = eQV_zz/h, where V_zz is the largest principal value in size of the electric field gradient at the nucleus, with the atoms at rest and no spin. η is that tensor's asymmetry, from 0 to 1, and near 1 the sign of C_Q means little. Q is 2.85783 for ²H, −25.58 for ¹⁷O, 772 for ¹¹⁵In, 107 for ⁷¹Ga and 122 for ⁶⁷Zn, in mb (Pyykkö, Mol. Phys. 116, 1328, 2018), the last good to 8%. The cores are frozen, so their polarisation is left out. The atoms described are any H, any hydroxyl's O, the nearest metal to any H on metal and, where electrons are trapped, the nearby metal or pair of metals whose spheres gain most s electrons in r²SCAN. Beside an H, those must also match the metals that hold the electrons in our DFT code. If that leaves no O or no metal, the most changed one is added, which is that within 4 Å whose 1s level the defect moves most, up or down. In, Ga and Zn count as bonded to O within 2.65, 2.35 and 2.5 Å, and to H within 2.45, 2.2 and 2.25, and H to O within 1.3.", "film's_making": "The film is modelled by 7 cubic, periodic and stoichiometric cells of 168 atoms, with no surface and no hydrogen of their own. A learned potential cooled each from a melt, at 10 K/ps from 1,900 to 700 K, at no pressure. 1 more of this film's cells was dropped for beginning to crystallise. r²SCAN relaxed the cells to zero pressure, though a cube keeps a shear stress of about 1 GPa, and aged them: it put a vacancy (neutral, and +2) or a proton at each O, or a hydride beside each metal atom, relaxed, undid that and relaxed again, and kept any form that was over 0.04 eV lower with no O–O or metal–metal bond. A wider search can still find lower ones. A sputtered or ALD film isn't made so, and its structure may differ.", "known_errors": "Against PySCF's r²SCAN with all electrons in 11 small molecules, the gradients at In, Ga and Zn were on average 10 to 12% too small with the usual potentials, and 2 to 4% with semicore ones, which free the next s and p shells. With either they were about 4% too small at O, and 3% too large at H. In four cells of amorphous InGaZnO₄, semicore potentials raised In's by 10%, Ga's by 9% and Zn's by 4%. No value here is corrected for that. In five defects' cells with the usual potentials, a cutoff of 600 eV or four k-points moved an element's in r²SCAN by under 1% on average. No larger cell was tried, and no second code has repeated a film.", "lab_check": "Against seven measured couplings of Zn, Ga and O in crystalline oxides and hydroxides, r²SCAN's median miss was 20%, which misses our bar of 15%, LAK's 20% and HSE06's 18%. r²SCAN's were 20 to 26% too small at three Ga, 43% at the one Zn, and up to 17% too large at three O. With semicore potentials, which we tried afterwards, its median miss was 18%. We found none at In or H, or in a film.", "series": "Quadrupole couplings: oxygen vacancies in amorphous In–Ga–Zn oxide (In:Ga:Zn = 3:1:2)", "cell": {"name": "cell 3, site 132", "atoms_with_no_defect": "In36 Ga12 Zn24 O96", "side_Å": 13.04, "film's_density_g/cm³": 6.19}, "charge": "0", "metals_about_the_vacant_site_in_the_perfect_film": "InGaZn2", "atoms_within_4_Å_of_the_defect_or_described_below,_by_their_numbers_in_this_cell,_xyz_in_Å": "the vacant site: 0.00 0.00 0.00; Ga 37: 1.56 0.65 -0.49; Zn 52: -0.22 1.65 0.81; Zn 62: 0.23 -1.79 -1.54; In 2: -1.84 -0.89 1.47; O 159: 1.41 -0.46 -2.07; O 160: -2.80 0.18 0.02; O 115: -1.00 0.90 2.53; O 129: 2.82 0.49 0.80; O 81: -1.39 2.70 -0.52; O 111: 0.47 -3.14 -0.17; O 107: -0.40 -1.85 2.65; In 33: -2.61 1.33 -1.70; O 126: 2.26 2.18 -1.49; O 85: -1.02 1.53 -3.01; In 21: 0.28 2.84 -2.09; O 73: -2.50 -2.57 0.32; O 156: 0.73 3.23 1.42; Zn 56: 0.87 -3.06 1.75; Zn 68: 0.25 -0.30 3.70; O 136: -1.06 -2.88 -2.48", "about_this_form": ["In r²SCAN this form's highest filled level lies 0.3 to 0.7 eV under the conduction edge. ", "The perfect film here is a lower form of the cell, to which the search for this defect led."], "nuclei": [{"nucleus": "¹⁷O of atom 111", "is": "the most changed O within 4 Å", "neighbours_(and_how_many_O_each_metal_has)": "Zn at 1.94 Å (3 O), Zn at 1.97 Å (4 O), Zn at 1.99 Å (4 O), Zn at 2.00 Å (4 O)", "from_the_defect_Å": 3.18, "in_the_perfect_film": "Zn at 1.96 Å (4 O), Zn at 1.97 Å (4 O), Zn at 1.98 Å (4 O), Zn at 2.01 Å (4 O)", "moved_from_there_Å": 0.04, "in_the_perfect_film_in_r²SCAN": {"C_Q_MHz": -0.94, "η": 0.8}, "C_Q_MHz": {"r²SCAN": -1.32, "LAK": -1.23, "HSE06": -1.38}, "η": {"r²SCAN": 0.6, "LAK": 0.56, "HSE06": 0.61}}, {"nucleus": "⁷¹Ga of atom 37", "is": "a metal with a share of the trapped electrons", "neighbours": "O at 1.82, 1.94 and 1.96 Å; nearest metal Zn at 2.42 Å", "from_the_defect_Å": 1.76, "in_the_perfect_film": "O at 1.79, 1.88, 1.90 and 1.90 Å; nearest metal Zn at 2.74 Å", "moved_from_there_Å": 0.27, "s_electrons_gained_in_r²SCAN": 0.1, "in_the_perfect_film_in_r²SCAN": {"C_Q_MHz": 26.0, "η": 0.88}, "C_Q_MHz": {"r²SCAN": 19.9, "LAK": 20.8, "HSE06": 21.2}, "η": {"r²SCAN": 0.6, "LAK": 0.57, "HSE06": 0.6}}, {"nucleus": "⁶⁷Zn of atom 52", "is": "a metal with a share of the trapped electrons", "neighbours": "O at 1.95, 2.03 and 2.06 Å; nearest metal Ga at 2.42 Å", "from_the_defect_Å": 1.85, "in_the_perfect_film": "O at 1.90, 2.00, 2.00 and 2.01 Å; nearest metal Ga at 2.88 Å", "moved_from_there_Å": 0.19, "s_electrons_gained_in_r²SCAN": 0.07, "in_the_perfect_film_in_r²SCAN": {"C_Q_MHz": 24.7, "η": 0.37}, "C_Q_MHz": {"r²SCAN": 8.5, "LAK": 8.9, "HSE06": 9.0}, "η": {"r²SCAN": 0.71, "LAK": 0.85, "HSE06": 0.88}}], "other_atoms_within_4_Å": {"columns": "the atom (and its neighbours), its distance from the defect in Å, C_Q in MHz in the perfect film in r²SCAN, the same here in r²SCAN, LAK and HSE06, and η here in r²SCAN", "rows": ["Zn 62 (3 O, was 4 O) 2.37 23.7 50.2 51.0 51.0 0.51", "In 2 (5 O, was 6 O) 2.52 292 333 330 354 0.83", "O 159 (GaZn3) 2.55 3.53 4.49 4.15 4.60 0.32", "O 160 (In3) 2.80 -4.35 -4.97 -4.63 -5.24 0.70", "O 115 (InGaZn2) 2.86 2.80 -2.90 -2.72 -3.05 0.71", "O 129 (InGaZn) 2.98 -4.63 4.61 4.28 4.88 0.77", "O 81 (In2Zn2) 3.08 2.17 2.18 2.04 2.27 0.86", "O 107 (In2Zn2) 3.26 0.90 1.14 -1.05 1.23 0.95", "In 33 (5 O) 3.39 232 197 194 209 0.51", "O 126 (In2GaZn) 3.48 5.12 4.08 3.95 4.19 0.75", "O 85 (In3) 3.53 4.53 4.61 4.03 4.96 0.48", "In 21 (5 O) 3.54 216 206 202 215 0.12", "O 73 (In2GaZn) 3.60 1.16 1.05 1.03 1.02 0.58", "O 156 (In2Zn) 3.60 5.73 5.48 4.94 5.79 0.43", "Zn 56 (4 O) 3.63 -6.8 -4.6 -4.8 -4.9 0.71", "Zn 68 (4 O) 3.72 -26.7 -27.8 -28.0 -29.0 0.68", "O 136 (InZn3) 3.95 2.83 2.28 2.22 2.37 0.77"]}, "run_times": ["r²SCAN ground state, with core levels and field gradients, in VASP, 2 runs (167 to 168 atoms): 539 to 671 s each on 16 vCPUs (AMD EPYC).", "LAK ground state, with core levels and field gradients, in VASP (167 atoms): 858 s on 16 vCPUs (Intel Xeon).", "HSE06 ground state, with core levels and field gradients, in VASP (167 atoms): 2,706 s on 16 vCPUs (AMD EPYC)."]}